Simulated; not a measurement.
{"material": "amorphous As₃₁Se₆₉", "family": "infrared chalcogenide glasses", "design": {"base": "Se", "second": "As", "second_percent": 31, "third": null, "third_percent": 0, "fourth": null, "fourth_percent": 0}, "nominal_atomic_percent": {"As": 31.0, "Se": 69.0}, "method": "One cell of this glass, which learned potentials quenched from the melt and DFT then relaxed. One cell's values scatter about the glass's. The melts were cooled under a load, which was chosen to bring six trial glasses near their measured densities. So fast a quench leaves more disorder than a real glass has, and the composition may really crystallise or unmix. VASP then calculated the cells in r²SCAN+rVV10 at one k-point, without spin. A cell counts as relaxed if no force is over 0.15 eV/Å. A learned potential proposes how the ions follow a strain or a field, and directions in which it slides are pinned. That can leave one cell's modulus a fifth too high. The moduli are Voigt's averages, an upper bound. Neighbours are counted within 0.4 Å of the sum of their covalent radii but not across four-membered rings, and their means are over the atoms. The mean bond length averages each kind of bond's median. The formation energy is from the elements' crystals and molecules, whose runs had their own cutoff and k-meshes, with no correction. The electrons' responses are plain r²SCAN's. The spectrum is of independent electrons on a finer mesh, with the empty bands raised by HSE06's shift. Tauc's line is fitted where α is 100,000 to 400,000 per cm. The index is at 1550 nm, from that spectrum alone. The index leaves out the defects' absorption, below the Tauc gap or under 0.25 eV in r²SCAN. A nearly gapless cell's index can be a fifth from the others'.", "check_against_measurements": {"summary": "Against measurements on chalcogenide films and glasses, this method's mean error, and its root-mean-square error in a change, were: density 3% low and 4% (32 cases, and 1 with no value); Young's modulus 14% low and 20% (32 cases); index 7% high and 11% (18 cases); dielectric constant κ 4% high and 24% (8 cases, and 2 with no value); Tauc gap 22% low and 29% (27 cases). Over amorphous materials of all sorts, they were 1% high and 2% for 50 bond lengths, and 1% high and 13% for 53 coordination numbers. Between like materials the Tauc gap did no better than predicting no change. There were too few cases to judge dielectric constant κ. No formation energy or thermal conductivity was compared.", "properties": {"density": {"bar": "met", "least_change_taken_as_resolved": "10%"}, "Young's modulus": {"bar": "missed, with an error in a change of 20%, against a bar of 13% and 44% for predicting no change", "least_change_taken_as_resolved": "22%"}, "refractive index": {"bar": "missed, with an error in a change of 11%, against a bar of 3.5% and 22% for predicting no change", "least_change_taken_as_resolved": "13%"}, "mean bond length": {"bar": "missed, with an error in a change of 2.7% among films, against a bar of 2% and 22% for predicting no change", "least_change_taken_as_resolved": "4%"}, "mean coordination number": {"bar": "missed, with an error in a change of 13% (15% among films), against a bar of 10% and 69% for predicting no change", "least_change_taken_as_resolved": "17%"}}, "failed": {"Tauc gap, between like materials": "an error in a change of 29%, against a bar of 9% and 24% for predicting no change"}}, "atoms_in_the_cell": {"As": 30, "Se": 67}, "density_g_per_cm3": 4.367, "youngs_modulus_gpa": 12.585, "mean_coordination": 2.33, "mean_bond_length_angstrom": 2.412, "formation_energy_ev_per_atom": 0.004, "static_dielectric_constant": 12.452, "refractive_index": 2.864, "tauc_gap_ev": 1.364, "bulk_modulus_gpa": 12.062, "shear_modulus_gpa": 4.745, "electronic_dielectric_constant": 8.708, "hse06_gap_between_levels_at_gamma_ev": 0.641, "failures": [], "structure_from_the_learned_potential": {"cubic_cell_side_angstrom": 14.16, "positions_angstrom": {"As": [[2.473, 11.75, 4.601], [14.149, 11.784, 12.375], [6.551, 10.622, 13.884], [4.105, 8.171, 11.723], [9.843, 6.783, 10.292], [3.199, 11.702, 10.717], [12.246, 4.661, 9.633], [5.896, 10.385, 4.746], [3.217, 3.345, 7.626], [5.961, 7.236, 3.221], [7.749, 0.203, 0.946], [9.258, 1.628, 3.972], [8.143, 1.684, 9.371], [0.286, 4.47, 1.887], [8.884, 4.492, 6.356], [11.295, 12.669, 3.031], [10.914, 13.224, 8.319], [1.934, 0.02, 8.029], [10.049, 7.572, 5.044], [13.957, 0.158, 4.399], [2.725, 4.908, 12.644], [12.179, 7.679, 13.831], [11.55, 4.732, 3.404], [3.442, 3.168, 1.28], [13.164, 1.164, 10.205], [10.512, 9.925, 11.929], [6.069, 10.527, 9.132], [2.446, 13.784, 13.539], [6.208, 3.083, 3.199], [2.238, 7.004, 8.973]], "Se": [[4.224, 4.234, 4.198], [4.762, 3.072, 9.531], [10.214, 10.916, 8.549], [5.282, 8.593, 6.328], [11.545, 7.063, 2.983], [6.982, 1.561, 4.884], [8.226, 4.729, 12.971], [0.066, 9.618, 2.133], [11.748, 13.403, 10.574], [8.172, 8.727, 6.849], [8.517, 13.618, 8.508], [6.892, 0.864, 12.935], [5.34, 12.465, 0.474], [7.322, 6.794, 13.838], [13.877, 4.346, 7.931], [3.138, 1.32, 6.357], [11.256, 2.477, 9.485], [11.854, 9.199, 5.532], [13.561, 4.403, 11.679], [0.14, 8.881, 14.109], [1.975, 9.175, 7.957], [5.194, 8.264, 9.6], [1.543, 3.984, 10.745], [10.59, 9.416, 0.127], [5.839, 0.99, 9.382], [2.08, 11.407, 13.607], [12.378, 0.621, 2.589], [5.82, 5.808, 1.193], [10.932, 5.82, 6.453], [4.725, 12.471, 5.151], [3.98, 2.895, 13.118], [8.125, 5.199, 4.254], [0.8, 11.791, 10.087], [8.581, 8.633, 11.193], [4.722, 1.356, 2.119], [12.227, 4.043, 1.11], [8.022, 8.411, 2.643], [11.998, 9.577, 7.831], [1.202, 12.329, 6.61], [0.109, 6.679, 7.885], [7.492, 5.987, 7.704], [8.45, 11.849, 12.738], [12.338, 8.166, 11.455], [1.717, 13.499, 3.119], [7.955, 5.289, 9.887], [7.968, 10.878, 5.876], [6.066, 11.57, 11.22], [8.776, 1.717, 11.772], [3.338, 14.023, 11.319], [8.957, 2.237, 1.64], [9.692, 13.092, 0.198], [7.342, 10.594, 2.075], [10.32, 5.559, 12.375], [2.916, 8.588, 5.906], [4.346, 8.9, 2.363], [0.043, 14.084, 13.139], [4.921, 4.523, 6.407], [2.725, 7.213, 1.963], [1.734, 7.971, 11.132], [9.163, 13.389, 3.955], [4.132, 11.859, 8.478], [13.821, 4.213, 4.192], [13.876, 1.009, 7.875], [12.692, 12.378, 5.015], [4.641, 5.81, 11.558], [1.185, 2.294, 1.33], [0.854, 7.691, 3.26]]}}, "structure_relaxed_by_dft": {"cubic_cell_side_angstrom": 14.205, "positions_angstrom": {"As": [[2.528, 11.779, 4.464], [0.192, 11.904, 12.705], [6.623, 10.631, 0.253], [4.159, 7.692, 11.67], [9.946, 6.77, 10.45], [3.356, 12.172, 10.643], [12.268, 4.4, 10.006], [5.856, 10.379, 4.639], [3.237, 3.36, 7.452], [6.065, 7.393, 3.275], [7.641, 0.198, 0.982], [9.484, 1.745, 3.732], [7.99, 1.521, 9.592], [0.318, 4.602, 1.783], [9.297, 4.534, 6.551], [11.299, 12.699, 2.968], [10.569, 13.252, 8.415], [1.894, 0.185, 7.699], [9.969, 7.49, 4.925], [14.066, 0.134, 4.26], [2.827, 4.713, 12.678], [12.588, 7.962, 13.426], [11.708, 4.66, 3.57], [3.369, 3.216, 1.525], [13.404, 0.937, 9.903], [10.49, 10.111, 11.839], [5.95, 10.334, 9.644], [2.538, 14.145, 13.607], [6.24, 3.144, 3.081], [2.037, 7.062, 8.853]], "Se": [[4.554, 4.643, 4.219], [4.644, 2.755, 9.361], [10.052, 10.875, 8.394], [5.112, 8.701, 6.299], [11.199, 6.891, 2.839], [7.249, 1.905, 4.843], [8.256, 5.174, 13.21], [0.038, 9.767, 1.877], [12.307, 12.995, 10.057], [8.158, 8.644, 6.647], [8.6, 13.396, 9.833], [6.445, 0.441, 13.098], [5.384, 12.55, 0.8], [7.054, 7.177, 13.723], [13.821, 4.372, 8.194], [3.122, 1.403, 6.03], [11.351, 2.183, 9.791], [11.516, 9.513, 5.127], [13.626, 4.022, 12.034], [0.542, 9.054, 13.927], [1.801, 9.296, 7.961], [5.108, 8.066, 9.484], [1.497, 3.337, 11.199], [10.98, 9.612, 14.152], [5.842, 0.814, 8.735], [2.368, 11.725, 13.778], [12.447, 0.575, 2.479], [5.819, 6.063, 1.218], [11.199, 6.048, 6.448], [4.772, 12.465, 5.139], [4.2, 2.891, 13.498], [8.404, 5.377, 4.528], [1.07, 11.585, 10.403], [8.608, 8.625, 11.278], [4.592, 1.43, 2.547], [12.24, 4.08, 1.234], [8.25, 8.445, 2.55], [11.847, 9.704, 7.414], [1.293, 12.365, 6.479], [13.988, 6.73, 8.144], [7.776, 5.878, 7.874], [8.259, 11.659, 12.905], [12.41, 8.628, 11.114], [1.803, 13.528, 2.978], [8.055, 5.259, 10.135], [7.938, 10.834, 5.887], [4.902, 10.758, 11.816], [7.551, 2.204, 11.859], [3.492, 0.215, 11.341], [9.145, 2.19, 1.391], [9.501, 13.101, 0.069], [7.934, 10.735, 2.284], [10.434, 5.821, 12.67], [2.746, 8.693, 5.906], [4.334, 9.004, 2.604], [0.19, 0.086, 13.112], [5.129, 4.462, 6.465], [2.705, 7.287, 1.934], [1.747, 7.642, 11.179], [9.233, 13.562, 3.98], [4.336, 11.824, 8.517], [14.067, 4.614, 4.172], [13.896, 1.17, 7.525], [12.802, 12.374, 4.866], [4.631, 5.358, 11.249], [1.125, 2.352, 1.449], [0.803, 7.841, 3.106]]}}, "run_times": ["melt and quench on a learned NEP in LAMMPS, and an anneal on PET-MAD-S 1.6, 6 runs (97 to 103 atoms): 758 to 1,404 s each on 4 vCPUs (AMD EPYC, Intel Xeon).", "r²SCAN+rVV10 relaxation in VASP, 6 runs (97 to 103 atoms): 374 to 1,556 s each on 16 vCPUs (AMD EPYC).", "r²SCAN response to a field in VASP, 3 runs (97 to 103 atoms): 1,723 to 3,752 s each on 16 vCPUs (AMD EPYC, Intel Xeon).", "r²SCAN+rVV10 force constants in VASP, 3 runs (97 to 103 atoms): 429 to 570 s each on 16 vCPUs (Intel Xeon).", "r²SCAN+rVV10 elastic constants in VASP, 6 runs (97 to 103 atoms): 664 to 1,472 s each on 16 vCPUs (AMD EPYC, Intel Xeon).", "HSE06 levels in VASP, 4 runs (97 to 103 atoms): 183 to 264 s each on 16 vCPUs (AMD EPYC, Intel Xeon).", "r²SCAN optical spectrum in VASP, 4 runs (97 to 103 atoms): 661 to 1,340 s each on 16 vCPUs (AMD EPYC).", "r²SCAN response to a field in VASP, with no result: 77 s on 16 vCPUs (Intel Xeon)."]}